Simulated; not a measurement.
{"formula": "SrSbF7", "space_group": "P-1", "property": "band gap", "method": {"name": "HSE06, without phonons or spin–orbit coupling, but for the values that name the coupling", "program": "dft"}, "notes": ["The change that spin–orbit coupling makes to the gap is from HSE06 made self-consistent with it.", "Coordinates of k are in the reciprocal axes of the conventional cell."], "caution": "The crystal's structure or ground state is in some doubt; see the notes after the results.", "structure": {"cell": {"a": 4.716, "b": 7.368, "c": 8.068, "alpha": 104.03, "beta": 83.98, "gamma": 98.64}, "sites": [["Sr", "2i", 0.2423, 0.3234, 0.3459], ["Sb", "2i", 0.3296, 0.1828, 0.8203], ["F", "2i", 0.0947, -0.0506, 0.8206], ["F", "2i", 0.1923, 0.1822, 0.6064], ["F", "2i", 0.0365, 0.3173, 0.9388], ["F", "2i", 0.2547, 0.6005, 0.5808], ["F", "2i", 0.4266, 0.5914, 0.1969], ["F", "2i", 0.5377, 0.8074, 0.9631], ["F", "2i", 0.6191, 1.0373, 0.705]], "relaxed_in": "r²SCAN", "starting_structure": "a guess, made by putting other elements into another crystal's structure, and relaxing or resizing it with learned potentials"}, "values": {"band_gap_eV": 6.25, "gap_type": "direct", "valence_top_at": "Γ", "conduction_bottom_at": "Γ", "least_direct_gap_eV": 6.25, "band_gap_with_spin_orbit_eV": 6.25, "least_direct_gap_with_spin_orbit_eV": 6.25}, "ground_state": {"method": "r²SCAN", "program": "dft", "energy_above_hull_meV_per_atom": 0, "band_gap_eV": 4.87, "band_gap_with_spin_orbit_eV": 4.88, "magnetic_order": "none"}, "notes_on_the_results": {"notes": ["The valence bands are as high at the zone-boundary point k = (0, 0, 0.5), to within 0.01 eV.", "The remaining notes are on the crystal's structure and ground state.", "The crystal's relaxation moved far from the starting structure."], "on_the_method": {"known_error": "In our tests on 19 halides to which it gave over 6 eV, HSE06 was 2 eV narrower than the measured gap on average."}}, "run_times": {"this_property": ["HSE06 single point with band energies, 2 runs (18 atoms): 18 s (18 k-points, bands at 1 k-point) and 21 s (24 k-points, bands at 4 k-points) on 16 vCPUs (AMD EPYC).", "HSE06+SOC single point with band energies (18 atoms, 18 k-points, bands at 1 k-point): 2.1 min on 16 vCPUs (AMD EPYC).", "Together these used 44 vCPU-minutes."]}}